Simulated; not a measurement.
{"formula": "Lu3Ni7B2", "space_group": "P6_3/mmc", "property": "relaxed structure and formation energy", "method": {"name": "r²SCAN", "program": "dft", "known_error": "On alloys and other crystals with few anions or none in our tests, it missed measured formation enthalpies by 0.05 eV per atom and volumes by 1.5% on average. Its competing phases and elements may have used any of our builds. Put on one zero, their energies agreed within 0.13 meV per atom in nine of ten, but about one magnetic run in fifty ended in another state."}, "notes": ["A learned potential took the relaxation's first steps, and DFT finished it. No distortion of lower symmetry was looked for, except any that an order of spins or orbitals brings, so the crystal may be unstable against one.", "The hull is built from a list of measured and predicted phases of these elements, in the same method. Most of those were relaxed by a learned potential and then loosely by DFT, which in a few left the potential's cell as it was.", "In our tests the cohesive energies of 22 transition metals missed by 0.4 eV per atom on average, and a compound carries its elements' errors in proportion.", "The states at the Fermi level are averaged over about 0.1 eV.", "A label such as Lu1 counts that element's sites, in the structure's order.", "The formation energy is relative to hcp Lu (ferromagnetic in r²SCAN, unlike the real metal; the moments lower that metal by about 25 meV per Lu atom), ferromagnetic fcc Ni and α-rhombohedral B.", "Our list of phases has no other structure of this formula, so none was compared."], "values": {"formation_energy_eV_per_atom": -0.542, "energy_above_hull_meV_per_atom": 0, "cohesive_energy_eV_per_atom": 5.37, "band_gap_eV": 0.0, "states_at_fermi_level_per_eV_per_atom": 0.45, "unenhanced_sommerfeld_coefficient_mJ_per_K2_per_mol_of_atoms": 1.06, "density_g_per_cm3": 10.54, "volume_Å3_per_atom": 12.57, "magnetic_order": "none", "dimensions_of_bonding": 3, "is_polar": false, "nearest_neighbours_Å": {"Ni–B": 2.03, "Ni–Ni": 2.47, "Lu–B": 2.87, "Lu–Ni": 2.87}, "neighbours": {"Lu1": "6 B at 2.87 Å, 12 Ni at 2.87 Å and 2 Lu at 3.06 Å", "Lu2": "12 Ni (3 at 2.91, 3 at 2.92 and 6 at 2.97 Å) and 4 Lu (3 at 3.02 and 1 at 3.06 Å)", "Ni1": "6 Ni at 2.52 Å and 6 Lu at 2.91 Å [icosahedron]", "Ni2": "2 B at 2.03 and 2.04 Å (90° apart), 5 Ni (2 at 2.47, 2 at 2.50 and 1 at 2.52 Å) and 5 Lu (2 at 2.87, 1 at 2.92 and 2 at 2.97 Å) [1 more Ni at 2.88 Å]", "B1": "6 Ni at 2.03 Å and 3 Lu at 2.87 Å [BNi₆Lu₃ tricapped trigonal prism]", "B2": "6 Ni at 2.04 Å and 3 Lu at 2.87 Å [BNi₆Lu₃ tricapped trigonal prism]"}, "lowest_mixture_of_other_formulas": [{"formula": "LuNi2B", "space_group": "P6_222", "share_of_atoms": 0.5, "formation_energy_eV_per_atom": -0.553, "structure_is_by_analogy": true}, {"formula": "LuNi2", "space_group": "Fd-3m", "share_of_atoms": 0.25, "formation_energy_eV_per_atom": -0.464, "structure_is_from": "the Materials Project"}, {"formula": "LuNi4B", "space_group": "P6/mmm", "share_of_atoms": 0.25, "formation_energy_eV_per_atom": -0.483, "structure_is_from": "the Materials Project"}], "energy_above_that_mixture_meV_per_atom": -29}, "structure": {"cell": {"a": 4.972, "c": 14.088}, "sites": [["Lu", "2c", "1/3", "2/3", 0.25], ["Lu", "4f", "1/3", "2/3", 0.0328], ["Ni", "2a", 0, 0, 0], ["Ni", "12k", 0.1657, 0.3314, 0.6478], ["B", "2b", 0, 0, 0.25], ["B", "2d", "1/3", "2/3", 0.75]], "relaxed_in": "r²SCAN", "before_relaxation": {"source": "a calculated one from the Materials Project", "space_group": "P6_3/mmc", "cell": {"a": 4.964, "c": 14.071}, "sites": [["Lu", "2c", "1/3", "2/3", 0.25], ["Lu", "4f", "1/3", "2/3", 0.0327], ["Ni", "2a", 0, 0, 0], ["Ni", "12k", 0.1657, 0.3314, 0.6474], ["B", "2b", 0, 0, 0.25], ["B", "2d", "1/3", "2/3", 0.75]]}}, "notes_on_the_results": {"notes": ["The relaxed crystal is itself among the listed phases, one from the Materials Project, and the Materials Project or the COD lists a sample in its space group.", "No lower state came from starting with parallel spins."]}, "run_times": {"relaxation_and_ground_state": ["The learned potential PET-OMat, first guess at the structure, which DFT may not use (24 atoms): 9 s on 4 vCPUs (AMD EPYC).", "r²SCAN single point, 2 runs (24 atoms): 21 s (147 k-points, light settings) and 73 s (50 k-points, spin-polarised) on 4 vCPUs (AMD EPYC).", "r²SCAN single point, 3 runs (24 atoms): from 9 s to 15 s (both of those: 147 k-points, spin-polarised, light settings) on 16 vCPUs (AMD EPYC), summing to 39 s.", "r²SCAN relaxation, 2 runs (24 atoms, 4 steps): 16 s (192 k-points) and 29 s (400 k-points) on 16 vCPUs (AMD EPYC).", "r²SCAN single point with band energies (24 atoms, 192 k-points, bands at 87 k-points): 20 s on 16 vCPUs (AMD EPYC).", "Together these used 35 vCPU-minutes."]}}